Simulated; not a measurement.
{"formula": "MgMoTeO6", "space_group": "P2_12_12", "property": "quasiparticle band gap", "method": {"name": "G₀W₀ from r²SCAN, without phonons or spin–orbit coupling, but for the values that name the coupling", "program": "dft", "known_error": "In our tests on 47 oxides of early transition metals, G₀W₀ from r²SCAN was nearly always too wide: by 0.3 eV on average against ten band gaps, and by 1.2 against 37 edges of absorption. With Ti, V or Cr that is probably partly because our basis is incomplete."}, "notes": ["For the gap with spin–orbit coupling, each band edge is moved as the coupling moves it in r²SCAN.", "Excitons absorb light below this gap: by some tens of meV in a covalent semiconductor, by up to several tenths of an eV in an oxide, and by 1 to 4 eV where molecular ions or separate groups, such as NO₂⁻ or VO₄³⁻, hold them.", "The DFT code gives the quasiparticle levels, and our own scripts extrapolate them in plane waves and k-points and interpolate them onto a denser mesh of k-points.", "Coordinates of k are in the reciprocal axes of the conventional cell."], "structure": {"cell": {"a": 5.02, "b": 5.255, "c": 8.816}, "sites": [["Mg", "2a", 0, 0, 0.0317], ["Mo", "2b", 0, 0.5, 0.6889], ["Te", "2b", 0, 0.5, 0.2465], ["O", "4c", 0.1492, 0.2831, 0.5721], ["O", "4c", 0.2233, 0.671, 0.1065], ["O", "4c", 0.2346, 0.1733, 0.2068]], "relaxed_in": "r²SCAN+rVV10", "starting_structure": "a measured one from the Crystallography Open Database"}, "values": {"band_gap_eV": 5.01, "gap_type": "indirect, but nearly direct", "valence_top_at": "near k = (0.36, 0.38, 0.5)", "conduction_bottom_at": "zone-boundary point k = (0.5, 0, 0.5)", "least_direct_gap_eV": 5.07, "least_direct_gap_at": "near k = (0.44, 0, 0.5)", "numerical_error_eV": 0.06, "quasiparticle_weight_at_valence_top": 0.77, "quasiparticle_weight_at_conduction_bottom": 0.79, "gap_between_the_same_states_in_r²SCAN_eV": 3.33, "gap_between_the_same_states_with_bare_exchange_eV": 11.9, "band_gap_with_spin_orbit_eV": 4.98, "gap_type_with_spin_orbit": "indirect", "least_direct_gap_with_spin_orbit_eV": 5.04}, "ground_state": {"method": "r²SCAN+rVV10", "program": "dft", "energy_above_hull_meV_per_atom": 11, "band_gap_eV": 3.32, "band_gap_with_spin_orbit_eV": 3.29, "magnetic_order": "none"}, "notes_on_the_results": {"notes": ["G₀W₀ starts from r²SCAN without rVV10, whose gap on this structure is 3.33 eV.", "On 32 k-points, with the screening and the empty bands cut off at 100 eV, G₀W₀'s gap is an unconverged 4.89 eV. Extrapolating the mesh, from 16 and 32 points, changes that by −0.03 eV. Extrapolating the basis, by runs with harder PAW files and cutoffs of up to 260 eV on a coarser mesh, and by a remainder that is fitted to higher cutoffs in small cells, changes it by +0.14 eV. An edge lies between the mesh's points, where the correction is interpolated. The numerical error is about ±0.06 eV, mostly from the basis."]}, "run_times": {"this_property": ["G₀W₀@r²SCAN quasiparticle energies with their ground state, 4 runs (18 atoms): from 15 s (4 k-points, 604 bands, 100 eV screening cutoff) to 66 s (16 k-points, 604 bands, 100 eV screening cutoff) on 4 vCPUs (AMD EPYC), summing to 3.0 min.", "G₀W₀@r²SCAN quasiparticle energies with their ground state, 2 runs (18 atoms): 53 s (32 k-points, 604 bands, 100 eV screening cutoff) and 86 s (4 k-points, 2,290 bands, 260 eV screening cutoff) on 16 vCPUs (AMD EPYC).", "r²SCAN+rVV10 single point with band energies, 2 runs (18 atoms, 48 k-points): 13 s (bands at 5 k-points) and 14 s (bands at 6 k-points) on 4 vCPUs (AMD EPYC).", "r²SCAN single point, 2 runs (18 atoms): 19 s (48 k-points) and 27 s (150 k-points) on 4 vCPUs (AMD EPYC).", "r²SCAN single point with band energies (18 atoms, 48 k-points, bands at 72 k-points): 12 s on 16 vCPUs (AMD EPYC).", "r²SCAN single point with band energies, 2 runs (18 atoms, 48 k-points): 19 s (bands at 27 k-points) and 22 s (bands at 35 k-points) on 4 vCPUs (AMD EPYC).", "r²SCAN+SOC single point with band energies (18 atoms, 48 k-points, with a search for the band edges over many further k-points): 18 s on 16 vCPUs (AMD EPYC).", "r²SCAN single point with band energies (18 atoms, 48 k-points, bands at 5 k-points): 14 s on 4 vCPUs (AMD EPYC).", "Together these used 65 vCPU-minutes."]}}